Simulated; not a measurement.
{"formula": "BaTa2O6", "space_group": "Pbam", "property": "Seebeck coefficient against doping and temperature", "of": {"carriers": "holes"}, "method": {"name": "Boltzmann equation at a constant relaxation time, on r²SCAN's bands with spin–orbit coupling", "program": "The DFT code and BoltzTraP2 26.3.1", "known_error": "In our only tests with gaps over 1 eV in r²SCAN, on three oxides and TiCoSb, whose gaps reach 2.2 eV, it fell short of all 14 measured coefficients, typically by a third. Our checks add no k-points between the lines that a note describes, so a value can occasionally be off by several times what they show, above all where many bands cross near an edge, as in a supercell."}, "notes": ["Each mass is that of one parabolic band with as many holes and the same conductivity or Seebeck coefficient.", "The values without an axis are for grains of all orientations side by side.", "While one sign of carrier conducts, the coefficient depends on how the relaxation time changes with energy, and not on its length. The second set of values has scattering in proportion to the density of states, which in doped crystals missed measurements by more, nearly always falling short, and sometimes had the wrong sign.", "Doping only moves the Fermi level in the static crystal's bands, which is crude at 10²¹ per cm³. Phonon drag and polarons are left out, and whether the crystal can be so doped or so heated isn't calculated.", "The remaining notes are on the crystal's structure and ground state.", "In a wide-gap oxide of Ti, V, Nb, Ta, Mo or W, the gap in r²SCAN is typically 0 to 15% below the measured edge of absorption, by our tests."], "caution": "Some of these results are doubtful; see the notes after them.", "values": {"net_doping_per_cm3": [1e+18, 1e+19, 1e+20, 1e+21], "seebeck_coefficient_microvolt_per_K": {"300 K": [654, 457, 268, 112], "600 K": [756, 558, 361, 175], "900 K": [804, 605, 408, 214]}, "seebeck_coefficient_with_scattering_by_density_of_states_microvolt_per_K": {"300 K": [562, 365, 179, 76], "600 K": [687, 489, 295, 133], "900 K": [752, 554, 358, 176]}, "seebeck_coefficient_by_axis_microvolt_per_K": {"a": {"300 K": [600, 403, 215, null], "600 K": [null, null, null, null], "900 K": [null, null, null, null]}, "b": {"300 K": [652, 455, 265, null], "600 K": [null, null, null, null], "900 K": [null, null, null, null]}, "c": {"300 K": [662, 465, 277, 119], "600 K": [765, 566, 370, 181], "900 K": [811, 612, 414, 220]}}, "conductivity_over_relaxation_time_1e18_per_ohm_m_s": {"300 K": [0.013, 0.13, 1.2, 11], "600 K": [0.011, 0.11, 1.1, 10], "900 K": [0.0098, 0.098, 0.98, 9.4]}, "conductivity_over_relaxation_time_by_axis_1e18_per_ohm_m_s": {"a": {"300 K": [0.0041, 0.041, 0.36, null], "600 K": [null, null, null, null], "900 K": [null, null, null, null]}, "b": {"300 K": [0.0071, 0.071, 0.7, null], "600 K": [null, null, null, null], "900 K": [null, null, null, null]}, "c": {"300 K": [0.027, 0.27, 2.6, 25], "600 K": [0.025, 0.25, 2.5, 24], "900 K": [0.023, 0.23, 2.3, 22]}}, "fermi_level_below_the_valence_band_top_eV": {"300 K": [-0.12, -0.06, 0.0, 0.09], "600 K": [-0.32, -0.2, -0.08, 0.07], "900 K": [-0.53, -0.35, -0.17, 0.02]}, "conductivity_mass_in_electron_masses": {"300 K": [2.2, 2.2, 2.3, 2.6], "600 K": [2.6, 2.6, 2.6, 2.8], "900 K": [2.9, 2.9, 2.9, 3.0]}, "seebeck_mass_in_electron_masses": {"300 K": [3.5, 3.5, 3.7, 4.1], "600 K": [3.8, 3.8, 3.8, 3.8], "900 K": [3.7, 3.7, 3.7, 3.6]}, "highest_power_factor_over_relaxation_time_1e10_W_per_m_K2_s": {"300 K": 14, "600 K": 31, "900 K": 43}, "doping_at_that_power_factor_per_cm3": {"300 K": 7e+20, "600 K": 1e+21, "900 K": 1e+21}, "seebeck_coefficient_at_that_power_factor_microvolt_per_K": {"300 K": 139, "600 K": 175, "900 K": 214}, "gap_of_these_bands_eV": 3.45}, "structure": {"cell": {"a": 6.097, "b": 10.448, "c": 3.916}, "sites": [["Ba", "2a", 0, 0, 0], ["Ta", "4h", 0.0514, 0.3502, 0.5], ["O", "4g", 0.0862, 0.3473, 0], ["O", "4h", 0.1185, 0.8027, 0.5], ["O", "4h", 0.1959, 0.5359, 0.5]], "relaxed_in": "r²SCAN", "starting_structure": "a guess, made by putting other elements into another crystal's structure, and relaxing or resizing it with learned potentials"}, "ground_state": {"method": "r²SCAN", "program": "dft", "energy_above_hull_meV_per_atom": 0, "magnetic_order": "none"}, "notes_on_the_results": {"notes": ["The bands have a gap of 3.45 eV, against a gap of 3.47 eV without spin–orbit coupling.", "Within 0.3 eV of their top, the valence bands have maxima at the zone-boundary point k = (0, 0, 0.5) (one valley) and at the zone-boundary point k = (0.5, 0, 0.5) (one valley, 0.06 eV lower). Here k is in the reciprocal axes of the conventional cell. Valleys with a barrier of under 15 meV between them count as one. Where two bands cross, the interpolation can make the crossing look like a valley.", "The sums count the calculated bands' states within 1.2 eV of the band edges, with BoltzTraP2's limit on the Fermi function's argument (fd._FD_XMAX) set to 60. For the second set, our script finds the mean squared velocity at each energy in bins of 0.005 meV, on up to eight randomly shifted k-meshes.", "BoltzTraP2 interpolated the bands from 409 k-points that symmetry leaves distinct, and misses further points near the edges by about 1 meV. The crystal's lattice planes lie up to 10.4 Å apart, so each k-point near a band edge was put on a line of 12 across the zone, at right angles to those planes. As a check, the sums were repeated with lines of half as many, and with a Fourier series that is smoother from one line to the next, each time with other random shifts. That changes the given tables of Seebeck coefficients and conductivities by 4% or less, with a coefficient's size taken as at least 86 μV/K and at most 500. Any that it changes by over 5%, or doesn't give, is null, as is an axis's coefficient wherever its conductivity is. So is any mass or power factor that rests on one, or itself changes by over 10%, or whose best doping isn't settled.", "The highest power factor is sought among the dopings of 10¹⁷ to 10²¹ per cm³ that give the coefficient the carriers' own sign, and leave the Fermi level within 0.5 eV of the gap. At 600 and 900 K it is still rising at one of those limits."]}, "run_times": {"this_property": ["r²SCAN+SOC single point with band energies, 4 runs (18 atoms, 40 k-points): from 17 s (bands at 17 k-points) to 2.0 min (bands at 227 k-points) on 16 vCPUs, summing to 3.8 min.", "BoltzTraP2, band interpolation and Boltzmann transport, 3 runs (18 atoms, 16 bands): from 26 s to 32 s (both of those: 409 irreducible k-points) on 4 vCPUs (AMD EPYC), summing to 87 s.", "BoltzTraP2, band interpolation and search for valleys (18 atoms, 16 bands, 188 irreducible k-points): 2 s on 4 vCPUs (AMD EPYC).", "Together these used 67 vCPU-minutes."]}}